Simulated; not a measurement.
{"formula": "NaCaMgFeSi4O12", "space_group": "C2", "property": "electric field gradients and quadrupole couplings", "method": {"name": "r²SCAN+U (U = 2.5 eV on Fe)", "program": "dft", "known_error": "In our tests on 74 crystals, none a known magnet or with a U, 83 quadrupole couplings lay typically 10% from the measured ones, but small ones can be far off, and in four salts with nearly degenerate d orbitals Fe's Mössbauer splittings were mostly 1.6 to 3 times too large."}, "notes": ["The gradients are for atoms at rest. Vzz is the tensor's principal value of largest size. A coupling is the size of eQVzz/h, for the isotope's tabulated quadrupole moment Q (Stone, IAEA, INDC(NDS)-0833, 2021). A site's number counts its element's sites in the structure's order.", "The gradients are those of the magnetic state, whose order, uneven filling of the orbitals or slight distortion can give a site a gradient or an asymmetry that the structure's symmetry forbids. Where it makes a site's atoms differ, the largest is given. An NQR line leaves out the hyperfine field of that order, which would split it.", "The remaining notes are on the crystal's structure and ground state.", "In our tests on oxides, the gap in r²SCAN with a U missed measured ones by 0.5 eV on average, and was about as often too wide as too narrow.", "r²SCAN+U can choose the wrong magnetic order, or give one to a crystal that really has none."], "values": {"sites": {"Na": {"Vzz_1e21_V_per_m2": 1.13, "asymmetry": 0.37, "Vzz_axis": "at 88° to its shortest bond (to O)", "isotope": "23Na", "quadrupole_coupling_size_MHz": 2.85, "highest_NQR_line_MHz": 1.45}, "Ca": {"Vzz_1e21_V_per_m2": 4.72, "asymmetry": 0.56, "isotope": "43Ca", "quadrupole_coupling_size_MHz": 4.65, "highest_NQR_line_MHz": 0.964}, "Mg": {"Vzz_1e21_V_per_m2": 0.24, "asymmetry": 0.55, "isotope": "25Mg", "quadrupole_coupling_size_MHz": 1.16, "highest_NQR_line_MHz": 0.33}, "Fe": {"Vzz_1e21_V_per_m2": -2.69, "asymmetry": 0.28}, "Si1": {"Vzz_1e21_V_per_m2": -3.39, "asymmetry": 0.36}, "Si2": {"Vzz_1e21_V_per_m2": -4.47, "asymmetry": 0.36}, "O1": {"Vzz_1e21_V_per_m2": 5.53, "asymmetry": 0.52, "isotope": "17O", "quadrupole_coupling_size_MHz": 3.42, "highest_NQR_line_MHz": 0.981}, "O2": {"Vzz_1e21_V_per_m2": 5.18, "asymmetry": 0.54, "isotope": "17O", "quadrupole_coupling_size_MHz": 3.2, "highest_NQR_line_MHz": 0.914}, "O3": {"Vzz_1e21_V_per_m2": 4.94, "asymmetry": 0.05, "isotope": "17O", "quadrupole_coupling_size_MHz": 3.06, "highest_NQR_line_MHz": 0.917}, "O4": {"Vzz_1e21_V_per_m2": 6.62, "asymmetry": 0.15, "isotope": "17O", "quadrupole_coupling_size_MHz": 4.1, "highest_NQR_line_MHz": 1.22}, "O5": {"Vzz_1e21_V_per_m2": 8.14, "asymmetry": 0.3, "isotope": "17O", "quadrupole_coupling_size_MHz": 5.04, "highest_NQR_line_MHz": 1.49}, "O6": {"Vzz_1e21_V_per_m2": 8.34, "asymmetry": 0.15, "isotope": "17O", "quadrupole_coupling_size_MHz": 5.16, "highest_NQR_line_MHz": 1.54}}}, "structure": {"cell": {"a": 9.717, "b": 8.857, "c": 5.277, "beta": 106.75}, "sites": [["Na", "2a", 0, -0.0003, 0], ["Ca", "2b", 0, 0.601, 0.5], ["Mg", "2a", 0, 0.3911, 0], ["Fe", "2b", 0, 0.1984, 0.5], ["Si", "4c", 0.2112, 0.8909, 0.515], ["Si", "4c", 0.2117, 0.7075, 0.0199], ["O", "4c", 0.115, 0.2169, 0.882], ["O", "4c", 0.1152, 0.3836, 0.3974], ["O", "4c", 0.1382, 0.548, 0.9336], ["O", "4c", 0.1408, 0.0541, 0.4404], ["O", "4c", 0.1465, 0.7832, 0.2491], ["O", "4c", 0.1509, 0.8117, 0.7453]], "relaxed_in": "r²SCAN+U (U = 2.5 eV on Fe)", "starting_structure": "a calculated one from the Materials Project"}, "ground_state": {"method": "r²SCAN+U", "program": "dft", "energy_above_hull_meV_per_atom": 0, "magnetic_order": "antiferromagnetic"}, "run_times": {"this_property": ["r²SCAN+U single point with electric field gradients (40 atoms, 90 k-points, spin-polarised): 57 s on 16 vCPUs (Intel Xeon)."]}}